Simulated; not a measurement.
{"formula": "Be2GeSiN4", "space_group": "I-4", "property": "elastic stiffness", "method": {"name": "r²SCAN, from the stresses under strains of about 1% with the atoms relaxed, at 0 K", "program": "dft", "known_error": "In our tests of r²SCAN on semiconductors and insulators without moments, the bulk modulus was typically 6% from the measured one (167 crystals), and the shear modulus 4%, mostly too high (57)."}, "notes": ["The constants are the independent ones, in Voigt's notation, with x along a and y in the plane of a and b.", "The first three moduli are a polycrystal's, as Hill's means of Reuss's and Voigt's bounds, and they give the sound speeds and the Debye temperature. The hydrostatic bulk modulus is a single crystal's, in the limit of zero pressure. The minimum conductivity is Cahill's estimate of what vibrations alone would carry in the same solid fully disordered, at high temperature, and isn't the crystal's.", "An elastically stable crystal can still have unstable vibrations.", "The remaining notes are on the crystal's structure and ground state.", "The gap in r²SCAN is typically 20 to 30% too narrow, by our tests."], "structure": {"cell": {"a": 4.115, "c": 8.267}, "sites": [["Be", "2a", 0, 0, 0], ["Be", "2c", 0, 0.5, 0.25], ["Ge", "2b", 0, 0, 0.5], ["Si", "2d", 0, 0.5, 0.75], ["N", "8g", 0.2377, 0.2441, 0.8704]], "relaxed_in": "r²SCAN", "starting_structure": "a calculated one from the Open Quantum Materials Database"}, "values": {"bulk_modulus_GPa": 223, "shear_modulus_GPa": 170, "young_modulus_GPa": 407, "poisson_ratio": 0.2, "elastically_stable": true, "elastic_constants_GPa": {"C11": 363, "C12": 145, "C13": 151, "C33": 390, "C44": 229, "C66": 221, "C16": -1.4}, "density_g_per_cm3": 4.15, "hydrostatic_bulk_modulus_GPa": 223, "bulk_modulus_bounds_GPa": [223, 223], "shear_modulus_bounds_GPa": [160, 180], "universal_anisotropy_index": 0.63, "bulk_over_shear_modulus": 1.31, "young_moduli_along_x_y_z_GPa": [280, 280, 300], "linear_compressibilities_along_x_y_z_per_TPa": [1.57, 1.57, 1.35], "longitudinal_sound_speed_km_per_s": 10.4, "transverse_sound_speed_km_per_s": 6.41, "mean_sound_speed_km_per_s": 7.07, "debye_temperature_K": 1022, "minimum_lattice_thermal_conductivity_W_per_m_K": 3.0}, "ground_state": {"method": "r²SCAN", "program": "dft", "energy_above_hull_meV_per_atom": 7, "magnetic_order": "none"}, "run_times": {"this_property": ["r²SCAN relaxation in a fixed cell for the elastic constants, 2 runs (8 atoms, 245 k-points, 4 steps): 25 to 26 s each on 4 vCPUs (AMD EPYC).", "r²SCAN relaxation in a fixed cell for the elastic constants, 2 runs (8 atoms, 245 k-points, 5 steps): 22 to 26 s each on 16 vCPUs (Intel Xeon).", "Together these used 16 vCPU-minutes."]}}